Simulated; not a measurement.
{"formula": "CdP4O11", "space_group": "P-1", "property": "elastic stiffness", "method": {"name": "r²SCAN, from the stresses under strains of about 1% with the atoms relaxed, at 0 K", "program": "dft", "known_error": "In our tests of r²SCAN on semiconductors and insulators without moments, the bulk modulus was typically 6% from the measured one (167 crystals), and the shear modulus 4%, mostly too high (57)."}, "notes": ["The constants are the independent ones, in Voigt's notation, with x along a and y in the plane of a and b.", "The first three moduli are a polycrystal's, as Hill's means of Reuss's and Voigt's bounds, and they give the sound speeds and the Debye temperature. The hydrostatic bulk modulus is a single crystal's, in the limit of zero pressure. The minimum conductivity is Cahill's estimate of what vibrations alone would carry in the same solid fully disordered, at high temperature, and isn't the crystal's.", "An elastically stable crystal can still have unstable vibrations.", "The remaining notes are on the crystal's structure and ground state.", "The gap in r²SCAN is typically 20 to 30% too narrow, by our tests."], "values": {"bulk_modulus_GPa": 29.0, "shear_modulus_GPa": 22.3, "young_modulus_GPa": 53.3, "poisson_ratio": 0.19, "elastically_stable": true, "elastic_constants_GPa": {"C11": 70.0, "C12": 7.1, "C13": 11.0, "C22": 72.3, "C23": 14.7, "C33": 59.7, "C44": 23.0, "C55": 22.2, "C66": 15.4, "C14": 3.2, "C15": -1.3, "C16": 0.3, "C24": 2.7, "C25": 3.4, "C26": -2.5, "C34": 6.8, "C35": 7.8, "C36": 2.1, "C45": -0.6, "C46": 0.4, "C56": 2.4}, "density_g_per_cm3": 3.16, "hydrostatic_bulk_modulus_GPa": 28.2, "bulk_modulus_bounds_GPa": [28.2, 29.7], "shear_modulus_bounds_GPa": [21.3, 23.4], "universal_anisotropy_index": 0.56, "bulk_over_shear_modulus": 1.3, "young_moduli_along_x_y_z_GPa": [67.2, 67.5, 51.2], "linear_compressibilities_along_x_y_z_per_TPa": [11.3, 10.5, 13.6], "longitudinal_sound_speed_km_per_s": 4.31, "transverse_sound_speed_km_per_s": 2.66, "mean_sound_speed_km_per_s": 2.93, "debye_temperature_K": 366, "minimum_lattice_thermal_conductivity_W_per_m_K": 0.94}, "structure": {"cell": {"a": 9.431, "b": 9.468, "c": 10.926, "alpha": 108.8, "beta": 108.9, "gamma": 90.18}, "sites": [["Cd", "2i", 0.226, 0.2631, 0.4866], ["Cd", "2i", 0.2603, 0.7583, 0.0207], ["P", "2i", 0.085, 0.4373, 0.7466], ["P", "2i", 0.1039, 0.2334, 0.9107], ["P", "2i", 0.1086, 0.9141, 0.7717], ["P", "2i", 0.231, 0.5844, 0.3935], ["P", "2i", 0.2548, 0.9139, 0.5624], ["P", "2i", 0.421, 0.0905, 0.277], ["P", "2i", 0.4278, 0.2434, 0.0793], ["P", "2i", 0.4412, 0.566, 0.2378], ["O", "2i", 0.027, 0.7558, 0.0454], ["O", "2i", 0.0436, 0.1686, 0.2813], ["O", "2i", 0.0741, 0.3255, 0.6123], ["O", "2i", 0.0894, 0.5452, 0.2579], ["O", "2i", 0.0995, 0.0909, 0.7861], ["O", "2i", 0.1432, 0.3644, 0.8667], ["O", "2i", 0.1729, 0.5869, 0.8047], ["O", "2i", 0.1788, 0.8609, 0.6494], ["O", "2i", 0.1846, 0.0249, 0.5032], ["O", "2i", 0.222, 0.5162, 0.4937], ["O", "2i", 0.2238, 0.9156, 0.9017], ["O", "2i", 0.25, 0.2413, 0.0378], ["O", "2i", 0.2591, 0.7625, 0.448], ["O", "2i", 0.3057, 0.9585, 0.2108], ["O", "2i", 0.3211, 0.585, 0.1197], ["O", "2i", 0.3648, 0.5376, 0.3426], ["O", "2i", 0.4, 0.23, 0.3775], ["O", "2i", 0.4221, 0.3252, 0.6834], ["O", "2i", 0.4232, 0.9698, 0.6542], ["O", "2i", 0.4673, 0.132, 0.1601], ["O", "2i", 0.4836, 0.2095, 0.964], ["O", "2i", 0.4944, 0.4009, 0.1916]], "relaxed_in": "r²SCAN", "starting_structure": "a calculated one from the Materials Project"}, "ground_state": {"method": "r²SCAN", "program": "dft", "energy_above_hull_meV_per_atom": 0, "magnetic_order": "none"}, "run_times": {"this_property": ["r²SCAN relaxation in a fixed cell for the elastic constants, 13 runs (64 atoms, 3×3×3 k-mesh): from 27 s (1 step) to 3.7 min (7 steps) on 16 vCPUs (Intel Xeon), summing to 24 min."]}}